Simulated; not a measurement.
{"formula": "Co4Ni4Rh", "space_group": "I4/mmm", "property": "relaxed structure and formation energy", "method": {"name": "r²SCAN", "program": "dft", "known_error": "On magnetic metals in our tests, it missed measured formation enthalpies by 0.08 eV per atom and volumes by 2% on average. Its competing phases and elements may have used any of our builds. Put on one zero, their energies agreed within 0.13 meV per atom in nine of ten, but about one magnetic run in fifty ended in another state."}, "notes": ["A learned potential took the relaxation's first steps, and DFT finished it. No distortion of lower symmetry was looked for, except any that an order of spins or orbitals brings, so the crystal may be unstable against one.", "The hull is built from a list of measured and predicted phases of these elements, in the same method. Most of those were relaxed by a learned potential and then loosely by DFT, which in a few left the potential's cell as it was.", "In our tests the cohesive energies of 22 transition metals missed by 0.4 eV per atom on average, and a compound carries its elements' errors in proportion.", "The states at the Fermi level are averaged over about 0.1 eV.", "The formation energy is relative to ferromagnetic fcc Co (lower in r²SCAN than its usual form), ferromagnetic fcc Ni and fcc Rh.", "Our list of phases has no other structure of this formula, so none was compared.", "r²SCAN puts the magnetic metals Cr, Fe and Co too low in energy beside many of their compounds, so one that has been made can seem unstable, most of all where that element is among its competing phases. In our tests, the formation energies of CoSb, Co₂P, Zr₂Co, HfCo₂, FeGe, FeSi and Cr₃Si lay about 0.1 to 0.2 eV per atom above measured ones, but those of Pt's alloys with Cr or Fe (CrPt₃, FePt, FePt₃ and Fe₃Pt) lay about as far below.", "The calculation leaves out spin–orbit coupling, which is strong on Rh, and can change or remove the moments, and with them the order and any gap.", "r²SCAN can give a metal moments that are too large, or that the real one lacks, and can choose the wrong order."], "values": {"formation_energy_eV_per_atom": 0.005, "energy_above_hull_meV_per_atom": 28, "cohesive_energy_eV_per_atom": 4.77, "band_gap_eV": 0.0, "states_at_fermi_level_per_eV_per_atom": 0.95, "unenhanced_sommerfeld_coefficient_mJ_per_K2_per_mol_of_atoms": 2.23, "density_g_per_cm3": 9.57, "volume_Å3_per_atom": 11.06, "magnetic_order": "ferromagnetic", "kind_of_order_is_decided_in_this_method": true, "net_moment_μB_per_formula_unit": 11.3, "dimensions_of_bonding": 3, "is_polar": false, "nearest_neighbours_Å": {"Ni–Ni": 2.42, "Co–Co": 2.44, "Ni–Rh": 2.52}, "neighbours": {"Co": "4 Co (2 at 2.44 and 2 at 2.56 Å), 6 Ni (2 at 2.46 and 4 at 2.52 Å) and 2 Rh at 2.54 Å [cuboctahedron]", "Ni": "5 Ni (1 at 2.42 and 4 at 2.47 Å), 6 Co (2 at 2.46 and 4 at 2.52 Å) and 1 Rh at 2.52 Å [cuboctahedron]", "Rh": "4 Ni at 2.52 Å and 8 Co at 2.54 Å [cuboctahedron]"}, "shortest_distances_of_other_pairs_Å": {"Rh–Rh": 3.57}, "lowest_mixture_of_other_formulas": [{"formula": "CoNi", "space_group": "Pmma", "share_of_atoms": 0.593, "formation_energy_eV_per_atom": -0.024, "structure_is_from": "our own calculations"}, {"formula": "Co7Rh6", "space_group": "R-3m", "share_of_atoms": 0.241, "formation_energy_eV_per_atom": -0.029, "structure_is_from": "our own calculations"}, {"formula": "CoNi8", "space_group": "I4/mmm", "share_of_atoms": 0.167, "formation_energy_eV_per_atom": -0.007, "structure_is_from": "Alexandria"}], "energy_above_that_mixture_meV_per_atom": 28}, "structure": {"cell": {"a": 7.465, "c": 3.572}, "sites": [["Co", "8h", 0.3288, 0.3288, 0], ["Ni", "8i", 0.3378, 0, 0], ["Rh", "2a", 0, 0, 0]], "relaxed_in": "r²SCAN", "before_relaxation": {"source": "a calculated one from the Alexandria database", "space_group": "I4/mmm", "cell": {"a": 7.588, "c": 3.548}, "sites": [["Co", "8h", 0.3284, 0.3284, 0], ["Ni", "8i", 0.335, 0, 0], ["Rh", "2a", 0, 0, 0]]}}, "run_times": {"relaxation_and_ground_state": ["The learned potential PET-OMat, first guess at the structure, which DFT may not use (9 atoms): 8 s on 4 vCPUs (AMD EPYC).", "r²SCAN single point, 8 runs (9 atoms): from 10 s (81 k-points, spin-polarised) to 37 s (1,029 k-points, spin-polarised) on 4 vCPUs (AMD EPYC), summing to 3.1 min.", "r²SCAN single point, 10 runs (spin-polarised): from 10 s (18 atoms, 324 k-points, light settings) to 49 s (36 atoms, 160 k-points, light settings) on 16 vCPUs (AMD EPYC), summing to 3.4 min.", "r²SCAN relaxation, 5 runs (spin-polarised): from 13 s (9 atoms, 375 k-points, 6 steps) to 31 s (18 atoms, 192 k-points, 7 steps) on 16 vCPUs (AMD EPYC), summing to 1.8 min.", "r²SCAN single point with band energies (9 atoms, 1,029 k-points, bands at 229 k-points, spin-polarised): 21 s on 16 vCPUs (AMD EPYC).", "Together these used 1.7 vCPU-hours."]}}